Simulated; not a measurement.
{"formula": "La3Mg3PtIn2", "space_group": "P-62m", "property": "Bader charges", "method": {"name": "r²SCAN, with Bader's analysis of the density", "program": "our DFT code", "known_error": "In our tests on over 100 crystals, our DFT code's and VASP's mean charges of an element differed by 0.01 e in the median, and by about 0.3 e at most, in perchlorates, where our DFT code's match a calculation with all the electrons."}, "notes": ["A Bader charge is not an oxidation state: in a salt it's usually smaller, and in an alloy it also counts how the atoms share the space.", "Our own script averages the atoms' charges, and gives any maximum of the density on a bond between two like atoms of a non-metal or metalloid to those atoms.", "Electrons between the atoms, as in an electride, count as an atom's unless the density has a maximum there.", "The values leave out spin–orbit coupling."], "values": {"mean_charges_e": {"La": 1.28, "Mg": 1.27, "Pt": -3.3, "In": -2.17}, "mean_basin_volumes_Å3": {"La": 26.3, "Mg": 9.9, "Pt": 47.1, "In": 44.2}}, "structure": {"cell": {"a": 7.667, "c": 4.789}, "sites": [["La", "3f", 0.3931, 0, 0], ["Mg", "3g", 0.7734, 0, 0.5], ["Pt", "1a", 0, 0, 0], ["In", "2d", "1/3", "2/3", 0.5]], "relaxed_in": "r²SCAN", "starting_structure": "a calculated one from the Open Quantum Materials Database"}, "ground_state": {"method": "r²SCAN", "program": "our DFT code", "energy_above_hull_meV_per_atom": 36, "magnetic_order": "none"}, "run_times": {"this_property": ["Our DFT code, r²SCAN single point with Bader charges (9 atoms, 539 k-points): 34 s on 4 vCPUs (AMD EPYC)."]}}